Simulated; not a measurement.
{"material": "amorphous SiO₂/largely crystalline HfO₂ with an oxide layer of 75% Ge and 25% Ce", "family": "dipole layers between amorphous silica and largely crystalline hafnia", "design": {"dopant": "Ge", "codopant": "Ce", "share": 25}, "added_cations_1e14_per_cm2": {"Ce": 1.81, "Ge": 5.44}, "method": "Learned potentials made this structure. NEP89 quenched the two films, and PET-MAD relaxed them, and then, with every mass set to 25 u, melted the middle of the stack at 5000 K, held it at 3200 K for 4.5 ps, cooled it to 1400 K in 9 ps and then to 100 K, and relaxed it. r²SCAN at 500 eV (PAW, Γ point, dipole correction) then relaxed it for up to 12 steps, towards 0.12 eV/Å. Atoms tagged 0 stayed where the potentials put them, and those tagged 2 moved as one body. The undoped stacks' and crystalline oxides' values were calculated beforehand in the DFT code, with the same PAW files. A threshold shift is the vacuum step of a blank, which is the same stack with a layer of HfO₂, less this stack's.", "check_against_measurements": "This method missed its check: for six elements, differences between mean shifts were 0.32 V off, where 0.25 was allowed and predicting no change gives 0.44. That supports a large change's direction, and not its size. The other quantities are unchecked. No measured shift was compared for Ce. No measured shift was compared for Ge.", "limits": "There is no silicon channel, gate metal or fixed charge, and the layer was put at the interface by hand. The potentials have no explicit long-range electrostatics. PET-MAD's energies favour large dipoles more than r²SCAN's do, so it probably exaggerates differences between layers. The slab's free faces can set its gap. The melt's height is fixed by an assumed volume for each oxide, which the added thickness mostly repeats.", "note": "This is one small glass. Its step scatters from glass to glass by 0.6 to 1.2 V, depending on the layer, so only the mean of many is a prediction. A state's shares are as the DFT code divides it among the atoms, and another division would give other shares.", "zero_of_the_shifts": "The blank only adds HfO₂ to HfO₂, which should shift nothing, yet its vacuum step lies 0.26 ± 0.05 V from that of the stack with no layer, for an unknown cause. So the zero of these shifts is unsure by about that much, and those from the blank were mostly more negative than the measured ones.", "threshold_shift_of_all_cells_V": {"mean": -0.281, "standard_error": 0.07, "cells": 121, "mean_from_the_stack_with_no_layer": -0.006}, "r2SCAN": {"vacuum_step_hafnia_less_silica_eV": -2.152, "slab_gap_eV": 0.453, "highest_filled_state_shares": {"O": 0.95, "Si": 0.05, "Hf": 0.0, "Ce": 0.0, "Ge": 0.0}, "lowest_empty_state_shares": {"O": 0.03, "Si": 0.0, "Hf": 0.0, "Ce": 0.97, "Ge": 0.0}, "threshold_shift_V": 0.544, "largest_force_left_eV_per_angstrom": 0.076, "dopants": {"Ce": {"effective_coordination_number": 4.31, "oxygen_bond_angstrom": 2.18, "share_of_its_oxygens_on_Si": 0.5, "share_of_its_oxygens_on_Hf": 0.38}, "Ge": {"effective_coordination_number": 3.93, "oxygen_bond_angstrom": 1.759, "share_of_its_oxygens_on_Si": 0.26, "share_of_its_oxygens_on_Hf": 0.7}}, "Si_O_Si_bridges": 43, "oxygens_on_one_Si": 11, "O_O_bonds": 0}, "structure_from_the_learned_potentials": {"cell_angstrom": [10.5, 10.5, 29.0], "elements": "O O O Si O Si O Si O O O Si Si O Si O Si O O Si O O O Si Si O O O Si Si O Si O Si O Si O Si O Si O O Si O Si O O O O Si O O O O O O O O O O Si O Si O Si O O O O O Si O Hf Hf O Hf O O O O O O Hf O Hf Hf O Hf O Hf O O O O O Hf Hf Hf O O Hf O Hf O O O O Hf Hf O O O Hf O O O Hf O O Hf O O O Hf O O O O O O Hf O Hf O O O Hf O O Hf O O Hf O O Ce O O O O O Ge O O Ce Ge O O O O Ge Ge O O O Ge Ge O", "tags": "111010011010001111101001000000111001010101100100101101010011110010001110222112122122121111221112111212121121212122121122212221212111212212121221111111111111111111111111", "positions_angstrom": [[2.51, 5.815, 9.878], [4.97, 2.77, 13.722], [4.603, 0.411, 9.814], [3.048, 6.274, 8.415], [5.862, 6.008, 9.979], [3.704, 4.766, 5.949], [3.866, 1.414, 7.46], [5.079, 9.808, 10.912], [9.434, 7.962, 11.514], [5.513, 8.206, 5.335], [7.798, 5.891, 12.004], [8.765, 9.824, 6.267], [5.03, 0.634, 8.277], [2.208, 0.648, 5.511], [2.211, 9.288, 11.492], [6.157, 10.366, 12.006], [5.846, 7.373, 9.055], [7.794, 7.61, 9.423], [8.261, 1.536, 9.866], [8.962, 6.721, 6.459], [1.714, 7.779, 11.891], [8.94, 5.704, 7.738], [10.147, 10.12, 5.423], [1.834, 4.047, 12.043], [7.987, 1.631, 8.254], [7.657, 6.452, 5.488], [0.04, 3.918, 8.896], [5.44, 9.821, 7.385], [5.764, 9.775, 5.778], [8.961, 4.293, 8.535], [3.782, 9.412, 11.79], [7.463, 9.866, 12.832], [0.615, 1.306, 9.143], [3.611, 1.467, 5.859], [2.461, 5.691, 5.346], [8.583, 7.159, 12.619], [8.666, 0.412, 7.457], [8.575, 1.631, 11.446], [1.766, 6.825, 7.593], [0.697, 10.181, 9.03], [6.324, 6.992, 7.532], [8.027, 4.404, 9.866], [4.901, 4.169, 12.797], [6.371, 1.542, 8.327], [6.106, 6.777, 5.927], [9.811, 9.49, 9.465], [8.414, 3.063, 7.605], [5.112, 5.533, 5.523], [10.049, 2.363, 11.34], [1.471, 6.856, 5.984], [5.74, 8.632, 10.1], [1.898, 9.594, 9.945], [4.819, 0.511, 5.183], [3.378, 4.35, 12.314], [8.879, 8.308, 6.864], [5.972, 4.109, 11.621], [3.632, 4.993, 7.57], [3.628, 3.132, 5.537], [0.81, 5.275, 11.841], [7.724, 2.333, 12.638], [9.232, 8.018, 9.888], [10.161, 9.593, 14.744], [1.202, 9.896, 5.929], [1.726, 8.403, 5.45], [6.943, 5.173, 10.82], [1.096, 9.805, 7.534], [4.09, 7.516, 8.613], [7.354, 10.024, 5.451], [8.755, 0.104, 12.088], [1.822, 3.057, 10.767], [0.462, 2.679, 9.965], [10.402, 6.494, 5.717], [4.116, 9.486, 23.383], [9.373, 9.481, 23.395], [5.263, 0.733, 23.817], [0.515, 7.645, 18.352], [1.64, 4.458, 20.081], [0.337, 2.481, 21.999], [2.572, 8.614, 15.027], [5.588, 5.985, 21.998], [5.259, 4.236, 23.812], [6.97, 4.334, 20.192], [4.112, 5.982, 23.383], [8.119, 2.481, 21.812], [3.183, 9.419, 19.695], [1.454, 0.733, 22.281], [9.363, 3.842, 19.391], [0.699, 7.765, 14.65], [3.074, 3.725, 15.569], [3.032, 5.976, 19.676], [0.34, 9.483, 22.0], [8.114, 5.984, 21.812], [1.528, 0.212, 19.943], [9.87, 5.954, 18.39], [9.52, 7.905, 19.773], [1.449, 7.732, 22.277], [8.337, 6.012, 19.7], [0.553, 4.244, 18.357], [4.346, 7.741, 19.308], [2.823, 0.738, 23.756], [8.598, 9.606, 16.137], [0.016, 7.727, 23.81], [5.789, 0.727, 17.861], [5.258, 7.733, 23.814], [5.516, 4.474, 16.484], [6.922, 0.753, 20.176], [8.077, 0.733, 23.774], [6.078, 7.827, 17.965], [4.113, 2.482, 23.385], [6.507, 2.719, 18.284], [2.862, 5.979, 21.794], [2.297, 8.963, 17.823], [1.45, 4.231, 22.278], [2.868, 9.494, 21.795], [1.88, 6.024, 18.029], [5.594, 9.486, 22.004], [7.951, 2.516, 19.795], [4.332, 0.394, 19.13], [2.819, 4.234, 23.751], [9.371, 2.478, 23.395], [0.334, 5.98, 21.995], [6.908, 5.883, 18.184], [8.073, 7.734, 23.768], [6.704, 4.234, 22.294], [0.016, 4.23, 23.813], [4.399, 4.713, 19.031], [2.866, 2.481, 21.794], [1.38, 10.317, 12.402], [2.82, 7.735, 23.746], [2.531, 1.169, 14.757], [8.362, 9.565, 19.775], [9.639, 6.836, 13.794], [9.368, 5.979, 23.394], [7.042, 7.706, 20.022], [8.073, 4.232, 23.768], [8.123, 9.491, 21.813], [4.182, 5.517, 15.506], [0.02, 0.73, 23.815], [9.38, 0.945, 19.802], [6.708, 0.734, 22.298], [7.692, 0.859, 16.68], [5.593, 2.483, 22.004], [6.703, 7.734, 22.295], [4.935, 9.501, 16.917], [7.467, 8.271, 13.046], [0.498, 1.001, 13.829], [6.998, 9.605, 18.334], [7.47, 10.403, 14.378], [0.298, 4.192, 16.278], [9.447, 1.974, 14.849], [0.03, 7.67, 16.418], [3.872, 2.168, 15.034], [0.746, 2.189, 17.991], [9.968, 9.814, 17.978], [7.384, 2.104, 14.806], [1.174, 6.56, 10.708], [7.489, 8.062, 16.467], [1.241, 3.426, 13.497], [1.772, 7.72, 20.122], [5.134, 5.409, 13.827], [5.883, 4.396, 18.236], [3.438, 8.688, 16.493], [4.412, 7.134, 16.641], [10.459, 6.946, 9.544], [5.117, 1.625, 16.104], [0.326, 0.752, 18.794], [1.408, 4.336, 15.032], [2.065, 5.956, 14.81]]}, "structure_after_r2SCAN": {"cell_angstrom": [10.5, 10.5, 29.0], "elements": "O O O Si O Si O Si O O O Si Si O Si O Si O O Si O O O Si Si O O O Si Si O Si O Si O Si O Si O Si O O Si O Si O O O O Si O O O O O O O O O O Si O Si O Si O O O O O Si O Hf Hf O Hf O O O O O O Hf O Hf Hf O Hf O Hf O O O O O Hf Hf Hf O O Hf O Hf O O O O Hf Hf O O O Hf O O O Hf O O Hf O O O Hf O O O O O O Hf O Hf O O O Hf O O Hf O O Hf O O Ce O O O O O Ge O O Ce Ge O O O O Ge Ge O O O Ge Ge O", "tags": "111010011010001111101001000000111001010101100100101101010011110010001110222112122122121111221112111212121121212122121122212221212111212212121221111111111111111111111111", "positions_angstrom": [[2.479, 5.875, 9.885], [4.896, 3.018, 13.661], [4.562, 0.441, 9.806], [3.048, 6.274, 8.415], [5.878, 6.061, 9.966], [3.704, 4.766, 5.949], [3.866, 1.414, 7.46], [5.056, 9.842, 10.893], [9.407, 8.048, 11.476], [5.513, 8.206, 5.335], [7.79, 5.981, 12.002], [8.765, 9.824, 6.267], [5.03, 0.634, 8.277], [2.208, 0.648, 5.511], [2.212, 9.319, 11.491], [6.123, 10.442, 11.972], [5.832, 7.415, 9.034], [7.771, 7.699, 9.392], [8.306, 1.591, 9.842], [8.962, 6.721, 6.459], [1.665, 7.827, 11.907], [8.94, 5.704, 7.738], [10.147, 10.12, 5.423], [1.827, 4.198, 11.949], [7.987, 1.631, 8.254], [7.657, 6.452, 5.488], [0.04, 3.918, 8.896], [5.44, 9.821, 7.385], [5.764, 9.775, 5.778], [8.961, 4.293, 8.535], [3.781, 9.408, 11.784], [7.427, 9.978, 12.807], [0.682, 1.329, 9.152], [3.611, 1.467, 5.859], [2.461, 5.691, 5.346], [8.564, 7.267, 12.598], [8.666, 0.412, 7.457], [8.595, 1.682, 11.409], [1.766, 6.825, 7.593], [0.711, 10.205, 9.022], [6.324, 6.992, 7.532], [8.055, 4.442, 9.885], [4.86, 4.388, 12.711], [6.371, 1.542, 8.327], [6.106, 6.777, 5.927], [9.797, 9.583, 9.464], [8.414, 3.063, 7.605], [5.112, 5.533, 5.523], [10.097, 2.364, 11.349], [1.471, 6.856, 5.984], [5.72, 8.676, 10.08], [1.891, 9.58, 9.942], [4.819, 0.511, 5.183], [3.348, 4.6, 12.208], [8.879, 8.308, 6.864], [5.974, 4.196, 11.597], [3.632, 4.993, 7.57], [3.628, 3.132, 5.537], [0.714, 5.342, 11.736], [7.716, 2.438, 12.538], [9.204, 8.108, 9.848], [10.105, 9.866, 14.549], [1.202, 9.896, 5.929], [1.726, 8.403, 5.45], [6.965, 5.242, 10.804], [1.096, 9.805, 7.534], [4.09, 7.516, 8.613], [7.354, 10.024, 5.451], [8.727, 0.173, 12.056], [1.846, 3.111, 10.758], [0.495, 2.702, 9.953], [10.402, 6.494, 5.717], [4.099, 9.891, 23.166], [9.356, 9.886, 23.178], [5.246, 1.138, 23.6], [0.509, 8.02, 18.144], [1.622, 4.862, 19.883], [0.319, 2.886, 21.782], [2.549, 8.918, 14.841], [5.571, 6.39, 21.781], [5.242, 4.641, 23.596], [6.956, 4.722, 19.989], [4.095, 6.388, 23.166], [8.102, 2.886, 21.596], [3.165, 9.795, 19.487], [1.437, 1.138, 22.064], [9.367, 4.266, 19.24], [0.686, 8.058, 14.438], [3.021, 4.054, 15.506], [3.024, 6.372, 19.474], [0.322, 9.888, 21.783], [8.097, 6.39, 21.595], [1.523, 0.609, 19.745], [9.857, 6.342, 18.172], [9.509, 8.282, 19.57], [1.431, 8.137, 22.06], [8.33, 6.396, 19.488], [0.54, 4.641, 18.17], [4.323, 8.116, 19.11], [2.805, 1.143, 23.539], [8.598, 9.897, 15.996], [-0.001, 8.132, 23.594], [5.805, 1.093, 17.772], [5.241, 8.138, 23.597], [5.428, 4.851, 16.343], [6.907, 1.15, 19.918], [8.06, 1.138, 23.557], [6.068, 8.195, 17.762], [4.096, 2.888, 23.168], [6.524, 3.116, 18.087], [2.844, 6.384, 21.577], [2.29, 9.352, 17.617], [1.433, 4.636, 22.061], [2.85, 9.899, 21.579], [1.884, 6.397, 17.813], [5.577, 9.891, 21.787], [7.967, 2.922, 19.584], [4.323, 0.772, 18.992], [2.802, 4.639, 23.535], [9.353, 2.884, 23.178], [0.316, 6.385, 21.778], [6.888, 6.253, 17.992], [8.056, 8.139, 23.552], [6.687, 4.639, 22.078], [-0.002, 4.635, 23.596], [4.396, 5.091, 18.908], [2.849, 2.886, 21.578], [1.385, 10.347, 12.407], [2.802, 8.14, 23.529], [2.519, 1.434, 14.752], [8.38, 9.949, 19.566], [9.644, 6.965, 13.754], [9.351, 6.384, 23.177], [7.03, 8.103, 19.814], [8.055, 4.637, 23.552], [8.105, 9.896, 21.596], [4.126, 5.875, 15.333], [0.003, 1.135, 23.599], [9.377, 1.344, 19.606], [6.691, 1.139, 22.081], [7.716, 1.229, 16.528], [5.576, 2.888, 21.788], [6.686, 8.139, 22.078], [4.934, 9.878, 16.763], [7.463, 8.389, 13.052], [0.543, 1.223, 13.713], [7.044, 9.959, 18.104], [7.41, 10.606, 14.319], [0.219, 4.561, 16.101], [9.468, 2.169, 14.701], [0.024, 8.063, 16.226], [3.827, 2.492, 15.009], [0.744, 2.591, 17.815], [9.987, 10.194, 17.805], [7.379, 2.349, 14.683], [1.128, 6.656, 10.658], [7.502, 8.35, 16.3], [1.277, 3.611, 13.426], [1.75, 8.111, 19.915], [5.105, 5.671, 13.681], [5.857, 4.774, 18.068], [3.441, 9.066, 16.291], [4.411, 7.513, 16.434], [10.435, 7.051, 9.488], [5.111, 1.993, 16.044], [0.324, 1.144, 18.599], [1.375, 4.631, 14.89], [2.032, 6.244, 14.632]]}, "run_times": ["melt and quench of 2 cells with the learned potential PET-MAD, 64 runs (168 atoms): 2,099 to 6,248 s each on 4 vCPUs (AMD EPYC, Intel Xeon).", "r²SCAN relaxation, 127 runs (168 atoms): 336 to 10,335 s each on 16 vCPUs (AMD EPYC, Intel Xeon).", "HSE06 single point, 4 runs (168 atoms): 605 to 1,280 s each on 16 vCPUs (AMD EPYC, Intel Xeon)."]}